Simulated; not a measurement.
{"what": "The passage of one Co atom through graphene with a single C vacancy whose 3 rim atoms are replaced by N.", "series": ["Metals through graphene with a single C vacancy whose 3 rim atoms are replaced by N (the metal changes)", "Co through openings in graphene (the opening changes)"], "method": "Plane-wave PAW DFT in our DFT code, with a smooth cutoff about 510 eV, Gaussian smearing of 0.05 eV, a dipole correction and a search for lower electronic states at each minimum and top. Structures, and every value that names no other method, are from r²SCAN+rVV10 on a shifted 2×2 k-mesh, at its own lattice constant. The values of HSE06+rVV10, rev-vdW-DF2, RPBE are single points at those structures, and not their own minima or saddles. HSE06's rVV10 has our DFT code's own fitted damping. RPBE has no dispersion. Each value under energies includes the change that r²SCAN+rVV10 gave on a shifted 4×4 k-mesh. The periodic cell is neutral, with one guest, and the sheet free-standing, with no substrate, metal film or field. Energies are static, with no zero-point or thermal terms, and with collinear spin and no spin–orbit coupling.", "search": "The learned potential PET-MAD-S 1.6 proposed the structures: it dropped the atom on up to ten spots of each face (or of one, where they're alike) and put it at 16 random places in the sheet, all within 2.3 Å of the defect's middle, and relaxed 1 way through, of which 1 had its minima relaxed in DFT. The minima and tops given here were then relaxed in r²SCAN+rVV10, with every atom free and the cell fixed, the tops by a climbing elastic band. The atom was also dropped into the widest channel in r²SCAN+rVV10 itself. The path is the lowest over all those hops, which may be joined through copies by symmetry. Hops that looked far lower than the highest weren't climbed. No path was tried on which the atom stays behind in place of one of the sheet's, so a lower route may exist.", "lab_check": "The barriers are unchecked, as we found no measured one for a metal's passage through a known opening. Against related measurements, mostly on supported sheets or bulk crystals, r²SCAN+rVV10 missed two of our marks. Taking a top under the free atom's energy plus 0.3 eV as passable, it gave 4 of 5 reported outcomes (3 of them inferred with DFT's help), but not the only one that was blocked, Au at bilayer silica. For K on graphene it gave a binding 46% (0.46 eV) stronger, and a height just over 7% lower, than those on graphite, against marks of 25% and 7%. It met our marks on 6 bond lengths in graphene's holes (1.2% off on average; 4 are EXAFS fits of N-doped carbon powders) and on adatoms' sites and magnetism (5 of 6 right, but not Co's site).", "known_errors": "The search can miss a lower path or minimum. A second one, with other random starts and twice the effort, moved 5 of 58 random cases' barriers by over 0.1 eV: one down by 0.4 eV (53%), and four up by 8 to 14%. Another learned potential led DFT to a barrier over 0.1 eV lower in 2 of 27 (by 4 to 5%), and to such a deeper minimum in 1 of 28 (by 7% of its binding). Cells about twice as large moved 10 barriers by 0.05 eV on average (1.5% of their mean, but 45% of the smallest), and their binding energies by up to 7%, though the cases that depend most on the k-mesh weren't among them. In 4 cases VASP, on the same structures, differed by up to 0.02 eV in the barrier (at most 8%) and up to 0.13 eV in the binding energy (29% of that one).", "definitions": "A minimum counts if the guest has pulled none of the sheet's atoms from its place and lies within 3.1 Å of the defect's axis, or else only where no other was found. A landing is the lowest such one that an atom dropped from that side relaxed into, which can lie within the sheet, or at which the proposed paths stopped at over 0.5 Å from the middle on that side, if the way from there has the same top. A barrier is the path's top over that landing, so it leaves out the energy to get away again afterwards. The binding energy is the free atom's and the empty sheet's, less that of the deepest minimum that counts, which needn't lie on the path. A height is over the sheet's middle plane, as that lies about the atom. The solid metal is hcp Co.", "empty_sheet": {"cell": "N3C68", "unstrained_lattice_constant_A": 2.455, "faces_are_alike": true, "widest_straight_channel_radius_to_the_nuclei_A": 1.5, "buckling_A": 0.37, "cell_moment_muB": {"r²SCAN+rVV10": 1.0, "HSE06+rVV10": 1.0, "rev-vdW-DF2": 0.68, "RPBE": 0.87}, "work_function_of_the_upper_face_eV": 4.62, "about": "This is the lowest form that was found from starts near the plain cut. One whose atoms have hopped to other sites could be lower.", "largest_move_as_the_opening_relaxed_A": 0.21}, "free_atom_moment_muB": {"r²SCAN+rVV10": 3.0, "HSE06+rVV10": 3.0, "rev-vdW-DF2": 3.0, "RPBE": 3.0}, "outcome": "In r²SCAN+rVV10 the opening holds the atom 4.1 eV more tightly than the perfect sheet does, so getting away costs more than passing.", "energies": {"barrier_from_above_eV": {"r²SCAN+rVV10": 1.64, "HSE06+rVV10": 1.72, "rev-vdW-DF2": 1.54, "RPBE": 1.78}, "binding_energy_eV": {"r²SCAN+rVV10": 4.88, "HSE06+rVV10": 4.18, "rev-vdW-DF2": 4.93, "RPBE": 4.06}, "top_over_the_free_atom_eV": {"r²SCAN+rVV10": -3.24, "HSE06+rVV10": -2.46, "rev-vdW-DF2": -3.39, "RPBE": -2.28}, "deepest_minimum_over_the_solid_metal_eV": {"r²SCAN+rVV10": 0.01}, "top_over_the_solid_metal_eV": {"r²SCAN+rVV10": 1.65}, "deepest_minimum_over_an_adatom_on_the_perfect_sheet_eV": {"r²SCAN+rVV10": -4.06, "HSE06+rVV10": -3.91, "rev-vdW-DF2": -4.15, "RPBE": -3.92}, "top_over_an_adatom_on_the_perfect_sheet_eV": {"r²SCAN+rVV10": -2.42, "HSE06+rVV10": -2.19, "rev-vdW-DF2": -2.61, "RPBE": -2.14}}, "agreement": {"barrier_from_above": "The 4 functionals span 0.24 eV (15% of r²SCAN+rVV10's value), and agree on the sign.", "binding_energy": "The 4 functionals span 0.87 eV (18% of r²SCAN+rVV10's value), and agree on the sign.", "top_over_the_free_atom": "The 4 functionals span 1.11 eV (34% of r²SCAN+rVV10's value), and agree on the sign."}, "rates": {"about": "log₁₀ of the passages a second of an atom at the upper landing, by Arrhenius's law with an assumed, and not calculated, attempt frequency of 10¹³ per second. It leaves out getting away on the far side, and the atom's leaving by easier ways.", "at_100_C": {"r²SCAN+rVV10": -9.1, "HSE06+rVV10": -10.2, "rev-vdW-DF2": -7.8, "RPBE": -11.0, "spread_in_decades": 3.2}, "at_400_C": {"r²SCAN+rVV10": 0.7, "HSE06+rVV10": 0.1, "rev-vdW-DF2": 1.5, "RPBE": -0.3, "spread_in_decades": 1.8}}, "landing_from_above": {"height_A": 1.13, "nearest_neighbours_A": {"N": [1.83, 1.83, 1.84]}, "guest_hirshfeld_moment_muB": 1.99, "guest_bader_charge_e": 0.88, "largest_move_of_a_sheet_atom_A": 0.71, "cell_moment_muB": {"r²SCAN+rVV10": 2.0, "HSE06+rVV10": 2.0, "rev-vdW-DF2": 2.01, "RPBE": 2.01}, "about_the_moments": "On the finer k-mesh r²SCAN+rVV10 gives the cell 2.25 μB, so these moments, and the splitting of any levels, come partly from the coarser one.", "work_function_of_the_upper_face_eV": 3.71}, "top_of_the_path": {"height_A": 0.15, "nearest_neighbours_A": {"N": [1.71, 1.71, 1.71]}, "guest_hirshfeld_moment_muB": 1.94, "guest_bader_charge_e": 0.94, "largest_move_of_a_sheet_atom_A": 0.78, "cell_moment_muB": {"r²SCAN+rVV10": 2.0, "HSE06+rVV10": 2.0, "rev-vdW-DF2": 2.0, "RPBE": 2.0}, "work_function_of_the_upper_face_eV": 4.16, "energy_of_bending_the_sheet_alone_eV": 1.67}, "path": {"about": "From above to below, in r²SCAN+rVV10, without the finer mesh. Energies count from the landing from above, and the images' include the smearing's entropy.", "steps": [{"minimum_eV": 0.0, "height_A": 1.13, "nearest_neighbours_A": {"N": [1.83, 1.83, 1.84]}}, {"hop": "climbed", "top_eV": 1.62, "images_height_A": [1.13, 0.15, -0.77, -1.02, -1.09, -1.13], "images_eV": [0.0, 1.62, 0.91, 0.41, 0.12, 0.0], "images_cell_moment_muB": [2.0, 2.0, 2.0, 2.0, 2.0, 2.0]}, {"minimum_eV": 0.0, "height_A": -1.13, "nearest_neighbours_A": {"N": [1.83, 1.83, 1.84]}}], "crosses_this_far_from_the_axis_A": 0.0}, "structures": {"about": "Cartesian positions in Å, from r²SCAN+rVV10, of the guest and of 24 of the sheet's atoms about its way.", "cell": [[14.728, 0.0, 0.0], [-7.364, 12.755, 0.0], [0.0, 0.0, 14.0]], "empty": ["N 1.30 -0.75 -0.04", "C -1.17 2.14 -0.05", "N -0.01 1.50 -0.17", "C -1.22 3.56 -0.01", "C 1.27 -2.08 0.02", "C 2.47 -2.84 0.02", "C 2.44 -0.06 -0.05", "C 3.70 -0.72 -0.03", "C 1.16 2.13 -0.10", "C 2.41 1.39 -0.09", "C 0.00 4.27 -0.02", "C 1.22 3.56 -0.03", "C 3.70 -2.13 0.00", "C 3.64 2.10 -0.06", "C -3.69 -0.72 0.01", "C -3.69 -2.13 0.02", "C -2.47 -2.83 0.03", "C -2.44 -0.05 0.07", "N -1.30 -0.74 0.20", "C -3.65 2.10 0.01", "C -2.41 1.39 0.01", "C 0.00 -4.20 0.05", "C -1.26 -2.08 0.10", "C 0.00 -2.78 0.07"], "landing_from_above": ["Co 0.00 0.00 1.43", "N 1.38 -0.80 0.52", "C -1.20 2.18 0.27", "N 0.00 1.60 0.53", "C -1.23 3.57 0.04", "C 1.28 -2.13 0.26", "C 2.47 -2.85 0.02", "C 2.48 -0.05 0.26", "C 3.70 -0.72 0.02", "C 1.20 2.18 0.27", "C 2.42 1.40 0.24", "C 0.00 4.27 -0.02", "C 1.23 3.57 0.04", "C 3.70 -2.13 -0.03", "C 3.65 2.11 0.07", "C -3.70 -0.72 0.04", "C -3.70 -2.14 -0.02", "C -2.47 -2.85 0.04", "C -2.48 -0.05 0.27", "N -1.38 -0.80 0.53", "C -3.65 2.11 0.08", "C -2.42 1.40 0.24", "C 0.00 -4.22 0.07", "C -1.28 -2.13 0.27", "C 0.00 -2.80 0.24"], "top_of_the_path": ["Co 0.00 0.00 0.50", "N 1.48 -0.85 0.57", "C -1.23 2.23 0.34", "N 0.00 1.71 0.58", "C -1.24 3.60 0.08", "C 1.31 -2.18 0.33", "C 2.50 -2.88 0.08", "C 2.54 -0.05 0.34", "C 3.74 -0.72 0.08", "C 1.23 2.23 0.34", "C 2.44 1.41 0.31", "C 0.00 4.29 0.01", "C 1.24 3.60 0.08", "C 3.71 -2.14 0.00", "C 3.67 2.12 0.10", "C -3.74 -0.72 0.08", "C -3.72 -2.15 0.00", "C -2.50 -2.88 0.08", "C -2.54 -0.05 0.34", "N -1.48 -0.85 0.57", "C -3.67 2.12 0.10", "C -2.44 1.41 0.31", "C 0.00 -4.23 0.10", "C -1.31 -2.18 0.33", "C 0.00 -2.82 0.30"]}, "run_times": ["relaxation with r²SCAN+rVV10 in our DFT code (2 atoms): 4 s on 8 vCPUs (AMD EPYC).", "starting structures, relaxed by the learned potential PET-MAD-S 1.6 (71 atoms): 63 s on 4 vCPUs (AMD EPYC).", "r²SCAN+rVV10 relaxations in our DFT code, with searches for lower electronic states, 9 runs (71 to 72 atoms): 130 to 316 s each on 16 vCPUs (AMD EPYC).", "a search for resting places and paths, by the learned potential PET-MAD-S 1.6 (72 atoms): 195 s on 8 vCPUs (Intel Xeon).", "r²SCAN+rVV10 climbing elastic band in our DFT code, with a search for lower electronic states at its top, 2 runs (72 atoms): 583 to 2,166 s each on 16 vCPUs (AMD EPYC, Intel Xeon).", "single points in our DFT code, with searches for lower electronic states, by r²SCAN+rVV10, rev-vdW-DF2, RPBE, 4 runs (1 to 72 atoms): 174 to 323 s each on 16 vCPUs (AMD EPYC).", "HSE06+rVV10 single point in our DFT code, started from r²SCAN+rVV10's, with searches for lower electronic states, 4 runs (1 to 72 atoms): 30 to 43 s each on one H200.", "single points in our DFT code, with searches for lower electronic states, by r²SCAN+rVV10 (71 atoms): 123 s on 16 vCPUs (AMD EPYC).", "r²SCAN+rVV10 relaxation of the solid metal in our DFT code (2 atoms): 12 s on 8 vCPUs (AMD EPYC)."]}